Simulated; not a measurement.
{"formula": "La3Au4Ge4", "space_group": "Immm", "property": "surface energy and work function", "of": {"face": "(0 0 1)", "terminations": ["half a plane of La, with 2 Au at 0.46 Å beneath it as cut", "half a plane of La, with LaGe2 at 1.98 Å beneath it as cut"]}, "method": {"name": "r²SCAN on a slab", "program": "dft", "known_error": "In our r²SCAN tests, work functions were 0.2 eV too low on average and up to 0.7 (37 faces of 16 crystals), and five elements' mean surface energies within 21% of measurement; compounds' are untested."}, "notes": ["The surface stress is rough: in our test on one face of a metal, it went from 0.8 to 1.9 N/m with the mesh and the thickness.", "The cut leaves half of one plane on each side, and a face that ends in a whole plane can have very different values.", "The cut breaks 21.5 La–Au (3.19 to 3.61 Å), 12.3 La–Ge (3.20 to 3.27 Å), 6.2 Au–Ge (2.61 Å) and 1.5 La–La (3.95 Å) bonds per nm², for the two new faces together.", "The slab's two sides differ, so its energy and stress are their means, and any pair of numbers is in the order of the terminations.", "The slab is bare and stoichiometric. A learned potential (PET-OMat) chose its cut and starting positions, from which r²SCAN relaxed it, with its middle held. A reconstruction may have been missed, and no other thickness was tried.", "The values leave out spin–orbit coupling."], "caution": "The crystal's structure or ground state is in some doubt; see the notes after the results.", "structure": {"cell": {"a": 4.539, "b": 7.157, "c": 14.991}, "sites": [["La", "2a", 0, 0, 0], ["La", "4j", 0.5, 0, 0.3682], ["Au", "8l", 0, 0.3056, 0.3372], ["Ge", "4h", 0, 0.1784, 0.5], ["Ge", "4i", 0, 0, 0.2173]], "relaxed_in": "r²SCAN", "starting_structure": "a guess, made by putting other elements into a known structure and scaling its cell", "slab": {"atoms": 44, "thickness_A": 15.0, "surface_cell": {"a": 7.16, "b": 9.08, "gamma": 90.0}}}, "values": {"mean_surface_energy_J_per_m2": 1.15, "work_function_eV": [3.27, 2.2], "mean_tensile_surface_stress_averaged_over_directions_N_per_m": 0.8, "outer_atoms_move_out_from_slab_middle_A": [{"La": -0.18}, {"La": -0.34}]}, "ground_state": {"method": "r²SCAN", "program": "dft", "energy_above_hull_meV_per_atom": 41, "magnetic_order": "none"}, "notes_on_the_results": {"notes": ["Another cut of this face gives 1.11 J/m², as the mean of its two sides.", "The remaining notes are on the crystal's structure and ground state.", "The crystal lies 41 meV per atom above another structure of this formula, one from Alexandria in space group C2/m."]}, "run_times": {"this_property": ["The learned potential PET-OMat, first guess at the structure, which DFT may not use (11 atoms): 11 s on 4 vCPUs (AMD EPYC).", "The learned potential PET-OMat, screening and relaxations of candidate slabs, 3 runs (at most 112 atoms): from 64 s (1 face) to 5.6 min (13 faces) on 16 vCPUs, summing to 10 min.", "r²SCAN relaxation in a fixed cell, 4 runs (cell with vacuum): from 6.5 min (22 atoms, 48 k-points, 4 steps) to 23 min (55 atoms, 18 k-points, 8 steps) on 16 vCPUs (AMD EPYC), summing to 70 min.", "r²SCAN single point, 8 runs: from 86 s (11 atoms, 864 k-points) to 9.3 min (55 atoms, 32 k-points, cell with vacuum) on 16 vCPUs, summing to 33 min.", "Together these used 30 vCPU-hours.", "These runs were for 4 cuts of its faces together."]}}